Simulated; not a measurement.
{"formula": "TaNb2Ir3", "space_group": "P4/mmm", "property": "optical response and colour of a metal", "method": {"name": "r²SCAN", "program": "dft", "known_error": "In our tests on 21 metals, its reflectance near 633 nm missed the measured one by 4 percentage points in the median, but by 19 to 28 in copper, TiN and AuAl₂, and in an earlier test by 38 in VN."}, "notes": ["The spectrum is that of independent particles, without local fields or spin–orbit coupling. The free electrons' damping isn't calculated, but taken as 0.1 eV. The transitions between bands are smeared by 0.1 eV, and their lifetimes, which would smooth peaks and dips, are left out.", "A reflectance is a flat surface's at normal incidence, and the colour is that of its mirror reflection in daylight. They and ε are means over polarisations. The film is free-standing and has that mean ε, and the sunlight is AM1.5G. The sphere is far smaller than the wavelength, and a value for a range is a mean over photon energy.", "The lowest plasmon is taken as the first energy at which ε₁ rises through zero with an ε₂ under 2, or under 5 if that zero is sharp. The strongest peak of energy loss can lie far higher. Over 8 eV ε₁ often grazes zero, so the plasmon can be many eV wide, and another zero could have counted. Its energy hasn't been tested against measurement."], "values": {"unscreened_plasma_energy_of_free_electrons_eV": 7.35, "least_unscreened_plasma_energy_over_polarisations_eV": 6.79, "polarisation_of_plasmon_and_onset": "across c", "lowest_plasmon_eV": 13.52, "interband_onset_eV": null, "reflectance_percent": {"450 nm": 59, "550 nm": 55, "633 nm": 49, "650 nm": 48}, "permittivity_at_633_nm": {"ε1": 15, "ε2": 21}, "interband_ε2": {"0.5 eV": 44, "0.75 eV": 24, "1 eV": 15, "1.25 eV": 6.6, "1.5 eV": 5.9, "2 eV": 21, "3 eV": 27, "5 eV": 14}, "colour_CIELAB": {"L*": 79, "a*": -3, "b*": -5, "C*": 5}, "sunlight_absorbed_by_an_opaque_piece_percent": 37, "daylight_through_a_10_nm_film_percent": 15, "width_of_hyperbolic_range_eV": 0.0, "absorption_of_a_small_sphere_in_water_um2_per_um3": {"400 to 700 nm": 8.0, "700 to 1350 nm": 7.3}, "mean_interband_ε2_from_800_to_2500_nm": 16}, "structure": {"cell": {"a": 2.865, "c": 11.581}, "sites": [["Ta", "1a", 0, 0, 0], ["Nb", "2g", 0, 0, 0.3334], ["Ir", "1d", 0.5, 0.5, 0.5], ["Ir", "2h", 0.5, 0.5, 0.164]], "relaxed_in": "r²SCAN", "starting_structure": "a calculated one from the Alexandria database"}, "ground_state": {"method": "r²SCAN", "program": "dft", "energy_above_hull_meV_per_atom": 14, "magnetic_order": "none"}, "notes_on_the_results": {"notes": ["The free electrons' plasma energy is 7.35 eV (7.6 across c and 6.8 along c). The plasmon is given for light polarised across c, where the crystal conducts best. That polarisation's ε₁ first rises through zero at 1.53 eV, but with an ε₂ of 6.9 that is too damped to count as a plasmon. The lowest zero that is sharp, or has little loss, is the plasmon at 13.52 eV.", "Up to 8 eV, the mean ε₂ of the transitions between bands has a local peak of 32 at 2.5 eV. For light polarised across c, the ε₂ of the transitions between bands is already over 1 at 0.3 eV, the lowest energy that is looked at, so no onset is given. A clear window, in which it stays under 1 just above the plasmon, is looked for only where the plasmon lies under 5 eV.", "At 633 nm, depending on the polarisation, it reflects 51% across c and 46% along c, a contrast of 6 points by the unrounded values.", "Between 0.5 and 5 eV, a small sphere of it in water absorbs with its most prominent peak at 1.48 eV, where its cross-section for each volume is 22 μm² per μm³ and ε is −3.5 + 6.7i for the polarisation that absorbs most. By 5 eV that cross-section has risen further, to 40. The sphere's plasmon needs ε₁ near −3.5 and a small ε₂.", "From 3.40 eV to 4.81 eV, ε₁ is negative for one polarisation and positive for another, and that is the widest of several such stretches. But to count as hyperbolic it has to be larger in size than ε₂ in both, and no such range is 0.05 eV wide. Within that stretch it comes nearest at 3.80 eV, where ε is −6.2 + 17i across c and 3.0 + 17i along c."]}, "run_times": {"this_property": ["r²SCAN single point with independent-particle optics (6 atoms, 676 k-points, 338-point k-mesh for the optics, 108 bands, k·p interpolation between the k-points): 1.7 min on 4 vCPUs (AMD EPYC)."]}}